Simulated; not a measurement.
{"formula": "Sc2Pt3Cu3", "space_group": "Pmmm", "property": "orbital make-up of the electronic states", "method": {"name": "r²SCAN, with Löwdin's projections of the states", "program": "our DFT code", "known_error": "In our tests on 61 crystals, our DFT code and VASP agreed within 0.05 eV on a centre and 1 point on a share nine times in ten, but another choice of orbitals often changes a share by 10 to 60% of itself, and typically moves a centre by 0.1 eV, or by 0.3 for an early metal's d and 0.7 for a metal's p."}, "notes": ["Our DFT code projects the states on free atoms' orbitals, made orthogonal by Löwdin's method, and our own script averages over energy, so counts and shares are approximate.", "A shell's centre is the mean energy of the middle 80% of its filled states, over all its element's atoms, and its marks are the means around their 10% and 90% points. Its count includes its share of the bonds, so a formally empty shell has one too.", "Energies are from the Fermi level, and states are counted down to −12 eV, or −17 for Sc 3d. A shell may have gaps between its marks, so its centre is a mean and needn't be a level. Weight in a distant band can pull a mark far out, and the centre too.", "Densities of states are of both spins, and are converged to about 5%, except beside narrow peaks and in dips. Those at the Fermi level are averaged over about 0.1 eV, so beside a steep edge they take in its tail.", "The d shell of Sc is wide enough to take in part of the neighbours' states, so its weight in the filled states and at the Fermi level can be too high.", "These states are calculated without spin–orbit coupling, which would split Pt 5d."], "caution": "Some of these results are doubtful; see the notes after them.", "values": {"filled_shells": {"Sc 3d": {"electrons_per_atom": 1.9, "centre_eV": -3.68, "lower_mark_eV": -6.0, "upper_mark_eV": -1.0}, "Pt 5d": {"electrons_per_atom": 9.0, "centre_eV": -4.07, "lower_mark_eV": -5.8, "upper_mark_eV": -2.1}, "Cu 3d": {"electrons_per_atom": 9.7, "centre_eV": -3.38, "lower_mark_eV": -4.8, "upper_mark_eV": -2.3}}, "states_at_the_fermi_level_per_eV_per_atom": 0.46, "mean_states_per_eV_per_atom_in_ranges_from_the_fermi_level": {"−1.5 to 0 eV": 0.24, "−0.3 to 0 eV": 0.37, "0 to 0.3 eV": 0.53, "0 to 1.5 eV": 0.74}, "shares_at_the_fermi_level_percent": {"Sc 3d": 24, "Pt 5d": 15, "Cu 3d": 14, "the rest": 47}, "states_at_the_fermi_level_per_eV_per_atom_of_its_element": {"Sc 3d": 0.44, "Pt 5d": 0.19, "Cu 3d": 0.17}}, "structure": {"cell": {"a": 3.959, "b": 3.983, "c": 7.548}, "sites": [["Sc", "2q", 0, 0, 0.2476], ["Pt", "1b", 0.5, 0, 0], ["Pt", "1d", 0.5, 0, 0.5], ["Pt", "1e", 0, 0.5, 0], ["Cu", "1g", 0, 0.5, 0.5], ["Cu", "2t", 0.5, 0.5, 0.2534]], "relaxed_in": "r²SCAN", "starting_structure": "a calculated one from the Alexandria database"}, "ground_state": {"method": "r²SCAN", "program": "our DFT code", "energy_above_hull_meV_per_atom": 80, "magnetic_order": "none"}, "notes_on_the_results": {"notes": ["Within 1.5 eV of the Fermi level the density of states, per eV and atom and averaged over about 0.1 eV, is highest (1.33) at +1.30 eV. Within 1.5 eV of the Fermi level it is lowest (0.12) at −0.70 eV.", "The rest of the states lies in shells that aren't named, such as most elements' outer s, or in no orbital, as between the atoms. At the Fermi level it is so large that the named shells are a poor description. Most metals' empty p shells aren't projected on, so their neighbours' counts and shares take in part of that weight."]}, "run_times": {"this_property": ["Our DFT code, r²SCAN single point with density of states (8 atoms, 405 k-points, 2,601-point k-mesh for the density of states): 14 s on 16 vCPUs (AMD EPYC)."]}}